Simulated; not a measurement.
{"reaction": "GaEt3(OH2) → GaEt3 + H2O", "what": "Loss of OH2 from aquatriethylgallium as a neutral molecule, in the gas", "ligands": {"Et": "ethyl", "OH2": "aqua"}, "about": "Each species is calculated as one uncharged molecule in vacuum, in its lowest form found, whatever its form in a real solid, liquid or vapour. Molecules are chosen to fill series, and some have never been made.", "series": ["Loss of L from GaEt3L as a neutral molecule, in the gas", "Loss of OH2 from Ga(OH2)Z3 as a neutral molecule, in the gas"], "method": {"program": "The DFT code, in Gaussian basis sets, with all electrons and scalar relativity (X2C).", "structures": "Shapes, conformers and spins were searched with the learned potential OrbMol-v2. The lowest few of each spin were then relaxed in PBE0-D3(BJ), which also gave the harmonic vibrations. That used x2c-TZVPPall on C and H, and the energies' basis on other atoms.", "energies": "Single points on those structures, each with a search for lower electronic states, in x2c-TZVPPall (quadruple zeta from K on) with added diffuse functions, and with no counterpoise correction. Open shells are unrestricted, and so is a singlet where that lowers it. Each species has the spin that is lowest in ωB97M-V, which is the main method. ωB97M(2) is a double hybrid.", "CCSD(T)": "On restricted Hartree–Fock orbitals, in x2c-TZVPPall, plus MP2's change on going to x2c-QZVPPall with added diffuse functions. Hf to Hg instead have cc-pwCVTZ-PP and cc-pwCVQZ-PP, with core potentials. The valence is correlated, with any shells just under it, and the rest is frozen. It isn't extrapolated to a complete basis.", "thermal_terms": "An ideal gas at 1 bar, of rigid rotors with PBE0-D3(BJ)'s unscaled harmonic vibrations. The entropy of modes under about 100 cm⁻¹ is damped by Grimme's formula. Only one conformer counts, so entropies and free energies of floppy molecules are rough. All the methods share these terms, and the spin–orbit shift.", "charges_and_bond_orders": "Intrinsic charges and spin populations come from the DFT code's own form of intrinsic atomic orbitals, and bond orders are Wiberg–Mayer indices in similar orbitals.", "spin_orbit_coupling": "Only degenerate radicals' first-order lowering is counted, from their PBE0 orbitals, or for a free atom from the DFT code's built-in PBE atom."}, "check_against_measurements": "On 25 measured binding enthalpies of neutral ligands (mostly CO on transition metals, and amines and ethers on group 13), ωB97M-V is off by a mean of 13 kJ/mol (12%), and misses the marks that were set beforehand. Its changes between like molecules are 52% off, and 23 of the 27 clear ones have the right sign. The other methods' mean errors are PBE0-D3(BJ) 14% (a miss), r²SCAN-D4 17% (a miss), ωB97M(2) 27% (a miss), CCSD(T) 9.9% on 18. CCSD(T)'s leaves out 2 cases with a free Cu atom or opposed spins, withheld by a rule made after this check showed that such values can be far off.", "check_of_the_search": "Of 139 random reactions that were searched again, with 2.5 times the effort and other random starts, 0 of 263 species and 2 of 32 saddles came out over 4 kJ/mol lower. The largest fall in a barrier was 41 kJ/mol (13%). The reaction enthalpies moved by a mean of 0.1 kJ/mol (0.04%). That leaves out 1 whose repeat hadn't ended.", "products_less_reactants": {"enthalpy_at_298_K_kJ_per_mol": {"ωB97M-V": 38.4, "PBE0-D3(BJ)": 35.1, "r²SCAN-D4": 40.6, "ωB97M(2)": 37.8, "CCSD(T)": 37.5}, "agreement": "The 5 values agree on its sign. They span 5 kJ/mol, or 14% of ωB97M-V's.", "its_parts_kJ_per_mol": {"ωB97M-V electronic energy": 45.5, "spin–orbit shift": 0.0, "PBE0-D3(BJ) zero-point energy": -10.3, "heating to 298 K": 3.1}, "PBE0-D3(BJ)_entropy_at_298_K_J_per_mol_K": 132, "ωB97M-V_Gibbs_energy_at_1_bar_kJ_per_mol": {"298 K": -1, "500 K": -27, "700 K": -52}, "D3(BJ)_dispersion's_part_of_PBE0's_value_kJ_per_mol": 10.0}, "the_broken_bond_in_PBE0-D3(BJ)": {"ligand": "OH2", "distances_Å": {"Ga–O": 2.265}, "bond_order": 0.26, "relaxed_force_constant_N_per_m": 37, "ligand's_intrinsic_charge_e": 0.14, "ligand's_Bader_charge_e": 0.04, "electronic_energy_to_part_the_unrelaxed_fragments_kJ_per_mol": 54, "their_relaxation_afterwards_kJ_per_mol": {"the rest": -12, "the ligand": 0}}, "ceilings_on_the_rate": {"method": "A rough ceiling, as no path was searched: the equilibrium constant, times the rate at which the two products would rejoin if every collision of hard spheres 5 Å across did so, and at most kT/h. A barrier to rejoining, a change of spin or the need to line up makes the real rate lower, perhaps by powers of ten. It's the forward rate alone, in the high-pressure limit, so a small molecule at a reactor's pressure can be far slower, and a surface far faster. The rates aren't checked against measurements, and an error of 10 kJ/mol changes one 8-fold at 300 °C. The methods share their entropies, whose error can be tenfold too, and isn't in the spread.", "200 °C": {"log10_of_the_rate_per_s": {"ωB97M-V": 12.6, "PBE0-D3(BJ)": 12.9, "r²SCAN-D4": 12.4, "ωB97M(2)": 12.7, "CCSD(T)": 12.7}, "spread_across_methods_in_powers_of_ten": 0.6, "in_ωB97M-V": {"set_by": "the products' parting", "ΔH_kJ_per_mol": 37, "log10_of_the_prefactor_of_exp(−ΔH/RT)_per_s": 16.6}}, "300 °C": {"log10_of_the_rate_per_s": {"ωB97M-V": 13.1, "PBE0-D3(BJ)": 13.1, "r²SCAN-D4": 13.0, "ωB97M(2)": 13.1, "CCSD(T)": 13.1}, "spread_across_methods_in_powers_of_ten": 0.0, "at the cap that kT/h sets": ["ωB97M-V", "PBE0-D3(BJ)", "ωB97M(2)", "CCSD(T)"]}, "400 °C": "In every method it's at the cap that kT/h sets, 10^13.1 per s, so the energies don't limit it."}, "species": [{"species": "GaEt3(OH2)", "name": "aquatriethylgallium", "formula": "C6H17GaO", "spin": "singlet", "starts_relaxed": {"by the learned potential": 48, "by DFT, until clearly higher": 4}, "in_PBE0-D3(BJ)": {"bonds_to_the_centre": [{"ligand": "Et", "count": 1, "distances_Å": {"Ga–C": 1.976}, "bond_order": 0.85, "relaxed_force_constant_N_per_m": 219, "ligand's_intrinsic_charge_e": -0.31}, {"ligand": "Et", "count": 2, "distances_Å": {"Ga–C": 1.989}, "bond_order": 0.83, "relaxed_force_constant_N_per_m": 206, "ligand's_intrinsic_charge_e": -0.34}, {"ligand": "OH2", "count": 1, "distances_Å": {"Ga–O": 2.265}, "bond_order": 0.26, "relaxed_force_constant_N_per_m": 37, "ligand's_intrinsic_charge_e": 0.14}], "angles_degrees": {"C–Ga–C": [117, 120], "C–Ga–O": [94, 96, 98]}, "centre's_charge_e": {"intrinsic": 0.83, "Bader": 1.35}, "dipole_moment_D": 2.51, "highest_filled_level_eV": -6.44, "orbital_gap_eV": 5.71, "zero_point_energy_kJ_per_mol": 574.5, "entropy_at_298_K_J_per_mol_K": 498, "strongest_harmonic_infrared_bands_[cm⁻¹,km/mol]": [[445, 227], [3020, 147], [3072, 121], [3086, 92], [3916, 119]], "atoms_Å": "Ga 0.000 0.000 0.000; C -1.858 -1.561 1.671; C -0.374 -1.301 1.439; H -2.385 -0.645 1.951; H -2.038 -2.291 2.467; H -2.344 -1.943 0.769; H 0.137 -2.238 1.189; H 0.100 -0.949 2.361; C 1.901 1.965 -1.172; C 1.806 0.816 -0.173; H 1.573 1.656 -2.168; H 1.267 2.812 -0.888; H 2.917 2.358 -1.274; H 2.159 1.136 0.815; H 2.493 0.016 -0.468; C -1.864 1.366 -1.916; C -1.162 0.043 -1.623; H -2.619 1.602 -1.157; H -2.401 1.359 -2.870; H -1.159 2.204 -1.968; H -0.522 -0.216 -2.473; H -1.906 -0.755 -1.556; O -0.913 1.821 0.989; H -0.191 2.398 1.250; H -1.384 2.283 0.287"}}, {"species": "GaEt3", "name": "triethylgallium (TEGa)", "formula": "C6H15Ga", "spin": "singlet", "starts_relaxed": {"by the learned potential": 32, "by DFT, until clearly higher": 3}, "in_PBE0-D3(BJ)": {"bonds_to_the_centre": [{"ligand": "Et", "count": 3, "distances_Å": {"Ga–C": 1.974}, "bond_order": 0.86, "relaxed_force_constant_N_per_m": 217, "ligand's_intrinsic_charge_e": -0.29}], "angles_degrees": {"C–Ga–C": [120]}, "centre's_charge_e": {"intrinsic": 0.88, "Bader": 1.28}, "dipole_moment_D": 0.02, "highest_filled_level_eV": -6.82, "orbital_gap_eV": 6.27, "zero_point_energy_kJ_per_mol": 507.6, "entropy_at_298_K_J_per_mol_K": 442, "strongest_harmonic_infrared_bands_[cm⁻¹,km/mol]": [[552, 59], [561, 51], [3028, 222], [3091, 105], [3107, 108]], "atoms_Å": "Ga 0.000 0.000 0.000; C 2.707 -1.187 0.289; C 1.537 -1.037 -0.676; H 3.120 -0.216 0.574; H 2.404 -1.682 1.215; H 3.526 -1.773 -0.138; H 1.160 -2.021 -0.981; H 1.864 -0.566 -1.610; C -1.190 1.542 2.240; C 0.019 0.703 1.844; H -1.132 1.892 3.275; H -2.121 0.979 2.142; H -1.291 2.427 1.607; H 0.126 -0.157 2.516; H 0.945 1.273 1.975; C -1.428 -0.180 -2.598; C -1.562 0.319 -1.164; H -1.241 -1.256 -2.635; H -2.328 0.012 -3.190; H -0.595 0.302 -3.115; H -2.427 -0.145 -0.675; H -1.778 1.393 -1.146"}}, {"species": "H2O", "name": "water", "formula": "H2O", "smiles": "O", "spin": "singlet"}], "run_times": ["search over shapes, conformers and spins, with the learned potential OrbMol-v2, 3 runs (3 to 25 atoms): 13 to 214 s each on 4 vCPUs (AMD EPYC).", "PBE0-D3(BJ) relaxations and vibrations, in the DFT code, 2 runs (22 to 25 atoms): 119 to 510 s each on 8 vCPUs (AMD EPYC).", "single points in four functionals, with PBE0's charges and bond orders, in the DFT code, 2 runs (22 to 25 atoms): 74 to 190 s each on 8 vCPUs (AMD EPYC).", "PBE0-D3(BJ) relaxations and vibrations, in the DFT code (3 atoms): 7 s on 4 vCPUs (AMD EPYC).", "single points in four functionals, with PBE0's charges and bond orders, in the DFT code (3 atoms): 13 s on 4 vCPUs (AMD EPYC).", "CCSD(T) in a triple-zeta basis, and MP2 in a quadruple-zeta one, in the DFT code, 2 runs (22 to 25 atoms): 157 to 592 s each on 32 vCPUs (AMD EPYC).", "CCSD(T) in a triple-zeta basis, and MP2 in a quadruple-zeta one, in the DFT code (3 atoms): 3 s on 4 vCPUs (AMD EPYC).", "PBE0-D3(BJ) single points of the two unrelaxed fragments, in the DFT code (22 atoms): 9 s on 8 vCPUs (AMD EPYC)."]}